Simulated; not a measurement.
{"defect": "Y in place of Hf", "place": "0.1 Å into the amorphous HfO₂ from interface 2, amorphous HfO₂ over amorphous SiO₂", "stack": "amorphous HfO₂ on amorphous SiO₂", "series": ["an impurity on one Hf site of amorphous HfO₂ (at atom Hf21) in a stack of amorphous HfO₂ on amorphous SiO₂, by its element"], "model": "The clean cell has 225 atoms and is 11.0 × 11.0 Å in the plane. It repeats 12 Å of amorphous HfO₂ and 12 Å of amorphous SiO₂, with no vacuum. The periodic stack has 12 Å of amorphous HfO₂ and 12 Å of amorphous SiO₂, with two abrupt interfaces and no hydrogen. Both glasses were melted and quenched together, with walls to keep their cations from mixing, on the learned potential NEP89, and then annealed on the learned potential PET-MAD, while a restraint kept the layers from polarising along the normal. This one was chosen from 12 that r²SCAN relaxed, by their energies, gaps, built-in fields and odd coordinations. r²SCAN aged it by keeping whichever of 441 local disturbances lowered it, and relaxed its atoms and its period at a fixed area. It is one model of many possible local structures.", "method": "Plane-wave PAW DFT in our DFT code, with waves that fade out about a cutoff of 510 eV and end at 561, the one k-point (¼, ¼, ¼) and 0.01 eV of Gaussian smearing. The meta-GGA r²SCAN and the screened hybrid HSE06 each relaxed all the atoms, at a fixed lattice. The learned potential PET-MAD, which knows no charge, relaxed 42 starts near this site and proposed 10 forms. Rough neutral single points, and then the relaxed states' orbitals, suggested which charges could be stable with the Fermi level between about -0.5 and 7.0 eV on HSE06's scale below. No charge past ±4 was tried, nor past ±2 in a cell that differs from the clean one only by an O atom or an added H. r²SCAN relaxed the likeliest forms, and some that were built by rule, with the charge 0 or −1. In each charge that it held, it also relaxed any new form among the lowest two that another learned potential found from those forms and 32 or more distortions. That search had two rounds, whose starts and forms are counted together, repeats included. The second had more and other distortions, and handed up to twice as many forms to r²SCAN. HSE06 relaxed the lowest of them and further starts, with the charge 0 or −1. Each charge's lowest state was then solved again, in every functional, with a free spin and a search for lower electronic states. A charge counts only if it stays at the defect. Its periodic images are removed by this study's own solution of Komsa and Pasquarello's model, with a Gaussian charge and a fitted dipole between layers of calculated permittivity, lined up at the far atoms. As a check, HSE06 relaxed each state again in a cell of twice the area, without that search. A layer's band edges are calculated apart, in the same functional on a k-mesh, and lined up by the potential at its inner atoms. They are the bulk material's, and lack a thin layer's confinement, though a monolayer's are those of the lone sheet. A crystal's have r²SCAN's shift from spin–orbit coupling, which nothing else has, and a glass's lie in the tails of its bands. No energy has vibrations or temperature.", "known_errors": "Against 10 measured levels of dangling bonds at Si and SiC under SiO₂, HSE06 was 0.58 eV off on average (28% of the gap). That failed our check, as it did no better between like cases than predicting no change. On Si its +1/0 levels were on average 0.31 eV too low (28%), and its 0/−1 levels 0.13 eV too high (12%). On SiC those of a C adatom over a second-layer C, which may not be the measured centre, were 2.01 eV too high (62%). Against 46 measured levels of main-group defects in bulk crystals, placed in the middle of such stacks' channels, HSE06 gave a value for 43, and was 0.13 eV off on average (7% of the gap). That missed our marks, but beat predicting no change between like cases. Against 24 measured levels of transition metals placed likewise, HSE06 was 0.18 eV off on average (13% of the gap). That passed our check. Against 9 measured levels in insulators, which are less surely assigned, HSE06 gave a value for 7, and was 0.54 eV off on average (8% of the insulator's calculated gap), mostly too low. That missed our marks, but beat predicting no change between like cases. Against 36 measured valence offsets at insulators, HSE06 was 0.73 eV off on average (36% of their size), mostly too low. That missed our marks, but beat predicting no change between like cases. HSE06's isotropic hyperfine couplings were a median of 22% from 9 measured ones. That missed our marks, but beat predicting no change between like cases. This stack's HSE06 barrier for holes from amorphous HfO₂ into amorphous SiO₂, as a mean over its interfaces, is 0.37 eV (36%) under the median of 2 laboratories' measurements. A 4×4 k-mesh moved r²SCAN's formation energies of seven defects by up to 0.03 eV (about 1%) in a stack on Si that is 12 Å wide, and a Si vacancy's by 0.18 eV (about 5%) in one of 11 Å. The search for forms had one round unless the method says two, and it can miss a lower one, above all in a glass. After one round, a harder search put some charge over 0.1 eV lower in r²SCAN in 18 of 70 random defects, by 0.55 eV on average (19% of those formation energies) and up to 1.3. After two, a third round did so in 8 of 50 others, by 0.47 eV on average (23% of those formation energies) and up to 1.0. A state with fewer than two unpaired electrons had our DFT code's light search for lower electronic states, and its standard one lowered none of 180 such states. In 139 defects, VASP's r²SCAN levels on the same structures differed by 0.02 eV on average (0.8% of the first layer's HSE06 gap).", "notes": ["None of the other charges that were tried gave HSE06 a deep level in that range. This cell can't show a shallow level."], "conventions": "Edges, levels and orbitals count from each functional's own valence edge of amorphous HfO₂, where that layer comes nearest to the defect. A formation energy has the Fermi level there, and exchanges atoms with hcp Y and hcp Hf. A solid element has its r²SCAN structure, a dense k-mesh, and no spin unless it's Cr, Mn, Fe, Co or Ni. A hybrid's energy for a metal is a doubtful zero, as the program often warned there of an unstable state, and its search lowered Co and Ni by 0.1 to 0.3 eV an atom. Atoms keep their numbers in the clean stack. The near atoms' places count from the defect's centre, with z across the layers. Each is at its periodic image nearest that, so a bond may cross the cell's edge. An IAO charge is an atom's charge in our DFT code's intrinsic atomic orbitals.", "the_site_in_the_clean_stack_in_HSE06": {"atoms": [{"atom": "Hf21", "bonds_angstrom": ["O 2.034", "O 2.037", "O 2.109", "O 2.109", "O 2.209", "O 2.269", "O 2.329"], "iao_charge": 1.64}]}, "band_edges_eV": {"HSE06": {"amorphous HfO₂": {"valence": 0.0, "conduction": 5.55}, "amorphous SiO₂": {"valence": -0.46, "conduction": 7.01}}, "HISS": {"amorphous HfO₂": {"valence": 0.0, "conduction": 6.36}, "amorphous SiO₂": {"valence": -0.58, "conduction": 7.96}}, "TASK": {"amorphous HfO₂": {"valence": 0.0, "conduction": 5.32}, "amorphous SiO₂": {"valence": -0.48, "conduction": 8.02}}, "r²SCAN": {"amorphous HfO₂": {"valence": 0.0, "conduction": 4.44}, "amorphous SiO₂": {"valence": -0.39, "conduction": 5.97}}}, "lowest held charges as the Fermi level rises through the gap of amorphous HfO₂": {"HSE06": ["−1"], "HISS": ["−1"], "TASK": ["−1"], "r²SCAN": ["−1"]}, "charge_states": [{"charge": "−1", "formation_energy_eV": {"HSE06": 2.8, "HISS": 3.37, "r²SCAN": 2.01}, "in_HSE06": {"net_spin_moment_mu_B": 0, "atoms": [{"atom": "Y226", "bonds_angstrom": {"O170": 2.171, "O115": 2.187, "O187": 2.235, "O85": 2.24, "O208": 2.408, "O62": 2.442, "O102": 2.559}, "iao_charge": 1.33}, {"atom": "Hf28", "bonds_angstrom": {"O115": 1.99, "O75": 2.027, "O216": 2.037, "O183": 2.057, "O92": 2.107, "O212": 2.452}, "iao_charge": 1.58, "iao_charge_in_the_clean_stack": 1.59}, {"atom": "O89", "bonds_angstrom": {"Hf26": 1.969, "Hf2": 2.209, "Hf31": 2.317}, "bond_angles_degrees": [87.1, 109.9, 147.7], "iao_charge": -0.78, "iao_charge_in_the_clean_stack": -0.8}], "new_bonds_angstrom": {"Hf22–O102": 2.46, "O62–Y226": 2.44, "O85–Y226": 2.24, "O102–Y226": 2.56, "O115–Y226": 2.19, "O170–Y226": 2.17, "O187–Y226": 2.24, "O208–Y226": 2.41}, "broken_bonds_angstrom": {"Hf28–O89": 2.86}, "largest_move_of_a_host_atom_angstrom": {"within 5 Å": 0.31, "beyond": 0.18}, "included_correction_for_periodic_images_eV": 0.01, "near_atoms_angstrom": {"Y226": [0.0, 0.0, 0.0], "O170": [2.03, -0.77, -0.05], "O115": [-1.8, 0.5, 1.14], "O187": [0.64, 1.06, 1.86], "O85": [-0.21, 2.22, -0.16], "O208": [-0.16, -2.31, -0.65], "O62": [-1.66, -0.66, -1.67], "O102": [-0.04, -1.71, 1.91], "Si150": [-1.73, -2.21, -0.99], "Hf31": [-1.1, 2.26, 1.96], "O216": [-2.57, -2.13, 0.36], "Si138": [2.84, -1.19, -1.4], "Hf15": [0.36, -0.39, 3.4], "Si146": [-1.39, 3.04, -0.89], "Hf16": [0.99, -3.22, 0.82], "Si132": [-2.88, 0.47, -1.88], "O118": [-2.22, 1.98, -1.82], "Hf28": [-3.51, -0.51, 1.16], "O75": [-3.91, 0.17, -0.71], "O92": [-3.09, -1.72, 2.84], "O89": [-3.14, 1.71, 2.92], "O183": [-5.27, 0.28, 1.87], "Hf2": [-2.22, 2.16, 4.87], "O212": [-5.3, -2.17, 1.32], "Hf26": [-5.08, 2.03, 3.0]}}, "change of HSE06's formation energy in a cell of twice the area, eV": 0.02}], "to_add_to_HSE06's_formation_energies_eV": {"with Hf from amorphous HfO₂ that is in equilibrium with the element O": -10.39}, "charges_tried_and_not_held": {"HSE06": {"0": "the charge or a change of bonds went elsewhere in the stack"}, "r²SCAN": {"0": "a hole lay in the stack's own filled states, wholly or in part"}}, "agreement_of_the_functionals": {"formation_energies_of_one_sign": "1 of 1"}, "run_times": ["r²SCAN relaxation in our DFT code (225 atoms): 109 s on 16 vCPUs (AMD EPYC).", "search of the defect's forms with the learned potential PET-MAD, 2 runs (225 atoms): 156 to 210 s each on 16 vCPUs (AMD EPYC, Intel Xeon).", "r²SCAN single point with a search for lower states in our DFT code (225 atoms): 203 s on 16 vCPUs (AMD EPYC).", "r²SCAN rough single points on the proposed forms in our DFT code, 4 runs (225 atoms): 52 to 247 s each on 16 vCPUs (AMD EPYC 9755, Intel Xeon, Intel Xeon 6975P-C).", "r²SCAN relaxation in our DFT code, 6 runs (225 atoms): 13 to 24 s each on one H100.", "relaxations with a learned potential, and not DFT, 2 runs (225 atoms): 10 to 13 s each on one shared H100.", "r²SCAN single point with a search for lower states in our DFT code (225 atoms): 15 s on one H100.", "HSE06 relaxation in our DFT code (225 atoms): 633 s on 16 vCPUs (AMD EPYC).", "HSE06 single point with a search for lower states in our DFT code (225 atoms): 48 s on one H200.", "HSE06 relaxation in our DFT code, 4 runs (225 to 450 atoms): 19 to 63 s each on one H100.", "HSE06 single point with a search for lower states in our DFT code (225 atoms): 48 s on one H100.", "HISS single point with a search for lower states in our DFT code (225 atoms): 64 s on one H100.", "HISS single point with a search for lower states in our DFT code (225 atoms): 75 s on one H200.", "TASK single point with a search for lower states in our DFT code (225 atoms): 16 s on one H100.", "TASK single point with a search for lower states in our DFT code (225 atoms): 191 s on 16 vCPUs (AMD EPYC)."]}